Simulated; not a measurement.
{"formula": "YFe2Si2B", "space_group": "P4/mmm", "property": "magnetic ground state among collinear orders", "method": {"name": "r²SCAN", "program": "dft", "known_error": "On metals of V to Ni other than oxides and halides in our tests, it told rightly whether a magnet has a net moment or is an antiferromagnet in 82 of 96, made strong magnets' net moments 14% too large on average, and gave moments to 13 of 22 that have no magnetic order. Its competing phases and elements may have used any of our builds. Put on one zero, their energies agreed within 0.13 meV per atom in nine of ten, but about one magnetic run in fifty ended in another state."}, "notes": ["The moments are spins alone, and a site's is that within a sphere whose radius is about 0.4 of its atom's shortest bond.", "Moments that are too large can reverse the polarisation's sign, as they do in iron.", "r²SCAN puts the magnetic metals Cr, Fe and Co too low in energy beside many of their compounds, so one that has been made can seem unstable, most of all where that element is among its competing phases.", "In our tests r²SCAN made most magnetic metals' net moments too large, a few by over half. A weak moment can be several times too large, and even a large one may not be real."], "caution": "Some of these results are doubtful; see the notes after them.", "structure": {"cell": {"a": 3.956, "c": 5.169}, "sites": [["Y", "1a", 0, 0, 0], ["Fe", "2e", 0, 0.5, 0.5], ["Si", "2h", 0.5, 0.5, 0.2326], ["B", "1b", 0, 0, 0.5]], "relaxed_in": "r²SCAN", "starting_structure": "a calculated one from the Alexandria database"}, "values": {"magnetic_order": "ferromagnetic", "kind_of_order_is_decided_in_this_method": true, "net_moment_μB_per_formula_unit": 3.33, "magnetisation_T": 0.48, "site_moments_μB": {"Y": 0.03, "Fe": 1.7, "Si": -0.06, "B": -0.12}, "spin_polarisation_at_fermi_level_percent": -32, "list_of_orders": [{"order": "parallel spins", "energy_meV_per_magnetic_atom": 0}, {"order": "spins opposed in none of the Fe–Fe pairs at 2.80 Å, none at 3.96 Å and all at 5.17 Å", "energy_meV_per_magnetic_atom": 5.2}, {"order": "spins opposed in half of the Fe–Fe pairs at 2.80 Å, all at 3.96 Å and all at 5.17 Å", "energy_meV_per_magnetic_atom": 20}, {"order": "spins opposed in half of the Fe–Fe pairs at 2.80 Å, all at 3.96 Å and half at 5.17 Å", "energy_meV_per_magnetic_atom": 28}, {"order": "spins opposed in all of the Fe–Fe pairs at 2.80 Å, none at 3.96 Å and none at 5.17 Å (1.0 to 1.4 μB on Fe)", "energy_meV_per_magnetic_atom": 106}]}, "ground_state": {"method": "r²SCAN", "program": "dft", "energy_above_hull_meV_per_atom": 80}, "notes_on_the_results": {"notes": ["By their coarse meshes of k-points, the list's energies can be several meV off.", "The polarisation is averaged over about 0.1 eV, and is negative since it favours the minority spin.", "This is the lowest state found from 15 collinear starts. The list's distances and energies, per Fe, are from rougher runs with fewer k-points, on the structure relaxed from parallel spins. With the two compared states relaxed and with the full k-points, the best other state lies 4.1 meV per Fe higher. The list leaves out further states, from +40 up."]}}